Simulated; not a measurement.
{"formula": "C3H5NO3", "space_group": "P2_1/c", "property": "band gap under pressure", "method": {"name": "r²SCAN+rVV10, from cells of slightly less and more volume with the shape and atoms relaxed, at 0 K", "program": "dft", "known_error": "In our tests of r²SCAN on nine mostly stiff crystals without moments, the gap's dE/d ln V was on average 1.0 eV from the measured one and its dE/dP 7 meV per GPa, though a soft crystal's error per GPa can be many times that."}, "notes": ["Its molecules, chains or layers are only weakly bound to one another, so the modulus, and any slope per GPa, is rough.", "The remaining notes are on the crystal's structure and ground state.", "In a crystal of molecules, the gap in r²SCAN+rVV10 was typically 35 to 45% narrower than by G₀W₀ in our tests."], "structure": {"cell": {"a": 7.383, "b": 9.012, "c": 6.835, "beta": 116.94}, "sites": [["C", "4e", 0.0566, 0.1336, 0.1822], ["C", "4e", 0.161, 0.6644, 0.3728], ["C", "4e", 0.4128, 0.5831, 0.2647], ["H", "4e", 0.1546, 0.0322, 0.6957], ["H", "4e", 0.1753, 0.7215, 0.8284], ["H", "4e", 0.25, 0.6563, 0.5515], ["H", "4e", 0.2816, 0.213, 0.1401], ["H", "4e", 0.4582, 0.4984, 0.1804], ["O", "4e", 0.1352, 0.2406, 0.1138], ["O", "4e", 0.1468, 0.0211, 0.2739], ["O", "4e", 0.4804, 0.1939, 0.1463], ["N", "4e", 0.2358, 0.561, 0.2651]], "relaxed_in": "r²SCAN+rVV10", "starting_structure": "a measured one from the Crystallography Open Database"}, "values": {"gap_slope_with_pressure_meV_per_GPa": -103, "gap_slope_with_log_volume_eV": 1.77, "least_direct_gap_slope_with_log_volume_eV": 1.78, "hydrostatic_bulk_modulus_GPa": 17.2}, "ground_state": {"method": "r²SCAN+rVV10", "program": "dft", "energy_above_hull_meV_per_atom": 153, "band_gap_eV": 5.15, "magnetic_order": "none"}, "notes_on_the_results": {"notes": ["With 2% less and more volume (steps of 0.02 in ln V), and the shape and atoms relaxed, the pressure changes by +0.37 and −0.32 GPa, which is a bulk modulus of 17.2 GPa. Each 1% of volume changes a by 0.13%, b by 0.31% and c by 0.47%, and the angles too.", "The r²SCAN+rVV10 gap changes by −34 meV when squeezed and by +36 meV when stretched, so dE/d ln V is 1.77 eV and dE/dP is −102.8 meV per GPa.", "The least direct gap changes by −35 meV when squeezed and by +36 meV when stretched, so its dE/d ln V is 1.78 eV and its dE/dP is −103.7 meV per GPa.", "The remaining notes are on the crystal's structure and ground state.", "Its volume ends 7% smaller than in the measured structure from which it began. The calculation leaves out thermal and zero-point expansion."]}, "run_times": {"this_property": ["r²SCAN+rVV10 relaxation in a fixed cell, 7 runs (48 atoms, 90 k-points): from 9 s (1 step) to 2.0 min (10 steps) on 16 vCPUs, summing to 5.6 min.", "r²SCAN+rVV10 single point with band energies, 3 runs (48 atoms, 24 k-points, bands at 37 k-points): 11 to 21 s each on 16 vCPUs (Intel Xeon), summing to 44 s.", "Together these used 1.7 vCPU-hours."]}}